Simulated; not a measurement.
{"formula": "BaAg6Zn6", "space_group": "Immm", "property": "orbital make-up of the electronic states", "method": {"name": "r²SCAN, with Löwdin's projections of the states", "program": "our DFT code", "known_error": "In our tests on 61 crystals, our DFT code and VASP agreed within 0.05 eV on a centre and 1 point on a share nine times in ten, but another choice of orbitals often changes a share by 10 to 60% of itself, and typically moves a centre by 0.1 eV, or by 0.3 for an early metal's d and 0.7 for a metal's p."}, "notes": ["Our DFT code projects the states on free atoms' orbitals, made orthogonal by Löwdin's method, and our own script averages over energy, so counts and shares are approximate.", "A shell's centre is the mean energy of the middle 80% of its filled states, over all its element's atoms, and its marks are the means around their 10% and 90% points. Its count includes its share of the bonds, so a formally empty shell has one too.", "In our tests against measurement (in arXiv:1505.05245 and arXiv:2007.11150), r²SCAN put the d states of Zn and Cd 1.6 to 3.2 eV too high.", "Energies are from the Fermi level, and states are counted down to −12 eV, or −17 for Ba 5p and Zn 3d. A shell may have gaps between its marks, so its centre is a mean and needn't be a level. Weight in a distant band can pull a mark far out, and the centre too.", "Densities of states are of both spins, and are converged to about 5%, except beside narrow peaks and in dips. Those at the Fermi level are averaged over about 0.1 eV, so beside a steep edge they take in its tail.", "The empty d shell of Ba is projected on for the shares, and not for the counts.", "The d shell of Ba is wide enough to take in part of the neighbours' states, so its weight at the Fermi level can be too high.", "These states are calculated without spin–orbit coupling, which would split Ba 5p."], "caution": "Some of these results are doubtful; see the notes after them.", "structure": {"cell": {"a": 5.163, "b": 9.453, "c": 9.553}, "sites": [["Ba", "2a", 0, 0, 0], ["Ag", "4g", 0, 0.3535, 0], ["Ag", "4h", 0, 0.2761, 0.5], ["Ag", "4i", 0, 0, 0.3505], ["Zn", "4j", 0.5, 0, 0.2408], ["Zn", "8k", 0.25, 0.25, 0.25]], "relaxed_in": "r²SCAN", "starting_structure": "a calculated one from the Alexandria database"}, "values": {"filled_shells": {"Ba 5p": {"electrons_per_atom": 6.0, "centre_eV": -13.45, "lower_mark_eV": -13.5, "upper_mark_eV": -12.7}, "Ag 4d": {"electrons_per_atom": 9.9, "centre_eV": -5.05, "lower_mark_eV": -6.2, "upper_mark_eV": -4.1}, "Zn 3d": {"electrons_per_atom": 10.0, "centre_eV": -7.62, "lower_mark_eV": -8.1, "upper_mark_eV": -7.1}}, "states_at_the_fermi_level_per_eV_per_atom": 0.34, "mean_states_per_eV_per_atom_in_ranges_from_the_fermi_level": {"−1.5 to 0 eV": 0.3, "−0.3 to 0 eV": 0.33, "0 to 0.3 eV": 0.35, "0 to 1.5 eV": 0.31}, "shares_at_the_fermi_level_percent": {"Ba 5d": 23, "Ag 4d": 6, "Zn 3d": 1, "the rest": 70}, "states_at_the_fermi_level_per_eV_per_atom_of_its_element": {"Ba 5d": 1.01, "Ag 4d": 0.044, "Zn 3d": 0.007}}, "ground_state": {"method": "r²SCAN", "program": "our DFT code", "energy_above_hull_meV_per_atom": 46, "magnetic_order": "none"}, "notes_on_the_results": {"notes": ["Within 1.5 eV of the Fermi level the density of states, per eV and atom and averaged over about 0.1 eV, is highest (0.37) at −0.35 eV. Within 1.5 eV of the Fermi level it is lowest (0.18) at the upper end of that range.", "The rest of the states lies in shells that aren't named, such as most elements' outer s, or in no orbital, as between the atoms. At the Fermi level it is so large that the named shells are a poor description. Most metals' empty p shells aren't projected on, so their neighbours' counts and shares take in part of that weight."]}, "run_times": {"this_property": ["Our DFT code, r²SCAN single point with density of states, 2 runs (13 atoms, 8×8×8 k-mesh, 15×15×15 k-mesh for the density of states): 2.2 min each on 16 vCPUs (Intel Xeon).", "Of these, the runs added for the analysis of the shells (methods run: r²SCAN) used 35 vCPU-minutes.", "Of these, the runs added for the analysis of the Fermi level (methods run: r²SCAN) used 35 vCPU-minutes.", "A calculation may also rest on runs that weren't added for it."]}}